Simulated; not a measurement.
{"formula": "USn4Se7", "space_group": "Cm", "property": "Bader charges", "method": {"name": "r²SCAN+rVV10, with Bader's analysis of the density", "program": "our DFT code", "known_error": "In our tests on over 100 crystals, our DFT code's and VASP's mean charges of an element differed by 0.01 e in the median, and by about 0.3 e at most, in perchlorates, where our DFT code's match a calculation with all the electrons."}, "notes": ["Sites are numbered by element in the order of the structure's list, and are given only where an element's atoms differ by 0.05 e or more.", "A Bader charge is not an oxidation state: in a salt it's usually smaller, and in an alloy it also counts how the atoms share the space.", "Our own script averages the atoms' charges, and gives any maximum of the density on a bond between two like atoms of a non-metal or metalloid to those atoms.", "Electrons between the atoms, as in an electride, count as an atom's unless the density has a maximum there.", "The values leave out spin–orbit coupling.", "The remaining notes are on the crystal's structure and ground state.", "A partly filled 5f shell has several states in r²SCAN, and a calculation can end in one that is up to 0.1 eV per atom above the lowest, with another gap and another ranking of the magnetic orders.", "The ground state's moments on uranium are the spins alone, without the orbital moments that spin–orbit coupling brings. The real moments on uranium, and their order, may be quite different, or they may vanish.", "r²SCAN puts the filled 5f levels of uranium too high and the empty ones too low, which can close a gap, and then makes its magnetic order unreliable.", "r²SCAN+rVV10 can give a metal moments that are too large, or that the real one lacks, and can choose the wrong order."], "caution": "The crystal's structure or ground state is in some doubt; see the notes after the results.", "values": {"mean_charges_e": {"U": 1.94, "Sn": 1.03, "Se": -0.87}, "charges_of_unlike_sites_e": {"Sn1": 1.29, "Sn2": 0.94, "Sn3": 0.93, "Sn4": 0.96, "Se1": -0.79, "Se2": -0.88, "Se3": -0.93, "Se4": -0.81, "Se5": -0.97, "Se6": -0.79, "Se7": -0.9}, "mean_basin_volumes_Å3": {"U": 20.5, "Sn": 23.9, "Se": 32.5}}, "structure": {"cell": {"a": 13.47, "b": 4.075, "c": 12.867, "beta": 103.58}, "sites": [["U", "2a", 0, 0, 0], ["Sn", "2a", 0.0961, 0, 0.425], ["Sn", "2a", 0.2557, 0, 0.851], ["Sn", "2a", 0.4277, 0, 0.5847], ["Sn", "2a", 0.767, 0, 0.2462], ["Se", "2a", 0.0755, 0, 0.6244], ["Se", "2a", 0.1197, 0, 0.2161], ["Se", "2a", 0.3792, 0, 0.0573], ["Se", "2a", 0.4514, 0, 0.3731], ["Se", "2a", 0.6268, 0, 0.9638], ["Se", "2a", 0.7408, 0, 0.4567], ["Se", "2a", 0.8763, 0, 0.7937]], "relaxed_in": "r²SCAN+rVV10", "starting_structure": "a calculated one from the Alexandria database"}, "ground_state": {"method": "r²SCAN+rVV10", "program": "our DFT code", "energy_above_hull_meV_per_atom": 48, "magnetic_order": "ferromagnetic", "kind_of_order_is_decided_in_this_method": false}, "notes_on_the_results": {"notes": ["The remaining notes are on the crystal's structure and ground state.", "The magnetic order is undecided, since the lowest states are too close to rank with confidence."]}, "run_times": {"this_property": ["Our DFT code, r²SCAN+rVV10 single point with Bader charges (12 atoms, 320 k-points, spin-polarised): 6.4 min on 16 vCPUs (Intel Xeon)."]}}